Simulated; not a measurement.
{"formula": "Sb3AsS6", "space_group": "Pmc2_1", "property": "Mössbauer parameters", "of": {"nucleus": "121Sb"}, "method": {"name": "r²SCAN+rVV10", "program": "dft", "known_error": "In our tests its isomer shifts missed 16 measured ones by 0.5 mm/s on average, and its quadrupole couplings missed 83 measured ones of various elements, three of them Sb's, by 10% in the median."}, "notes": ["The parameters are for atoms at rest. Velocities are for the γ ray of 37.13 keV. The coupling is eQVzz, for the ground level's tabulated quadrupole moment Q of −543 mb (Stone, IAEA, INDC(NDS)-0833, 2021). A site's number counts its element's sites in the structure's order.", "The isomer shift is against InSb, from the density at the nucleus by a straight line that is fitted to the measured shifts of 16 sites. In our tests that line put InSb itself at +0.47 mm/s, and not at zero. How well it ranks similar crystals hasn't been tested.", "Spin–orbit coupling is left out, which can move the gradients at and beside Sb. In our tests it moved some heavy elements' by next to nothing, and Bi's in Bi₂Se₃ by over half.", "The remaining notes are on the crystal's structure and ground state.", "Without spin–orbit coupling, a narrow gap in r²SCAN+rVV10 of a compound of Sb, Te, Hg or Tl can be too wide as well as too narrow."], "structure": {"cell": {"a": 3.766, "b": 11.061, "c": 11.528}, "sites": [["Sb", "2a", 0, 0.0827, 0], ["Sb", "2a", 0, 0.2861, 0.3198], ["Sb", "2b", 0.5, 0.2232, 0.6129], ["As", "2b", 0.5, 0.4296, 0.9162], ["S", "2a", 0, 0.0628, 0.6706], ["S", "2a", 0, 0.3148, 0.8452], ["S", "2a", 0, 0.3834, 0.512], ["S", "2b", 0.5, 0.1324, 0.4167], ["S", "2b", 0.5, 0.1965, 0.0947], ["S", "2b", 0.5, 0.4495, 0.257]], "relaxed_in": "r²SCAN+rVV10", "starting_structure": "a calculated one from the Materials Project"}, "values": {"sites": {"Sb1": {"isomer_shift_mm_per_s": -5.64, "quadrupole_coupling_mm_per_s": 8.13, "Vzz_1e21_V_per_m2": -18.6, "asymmetry": 0.39, "Vzz_axis": "at 58° to its shortest bond (to S)"}, "Sb2": {"isomer_shift_mm_per_s": -6.42, "quadrupole_coupling_mm_per_s": 9.26, "Vzz_1e21_V_per_m2": -21.1, "asymmetry": 0.07, "Vzz_axis": "towards a neighbouring S"}, "Sb3": {"isomer_shift_mm_per_s": -6.33, "quadrupole_coupling_mm_per_s": 8.15, "Vzz_1e21_V_per_m2": -18.6, "asymmetry": 0.08, "Vzz_axis": "at 14° to its shortest bond (to S)"}}, "mean_isomer_shift_mm_per_s": -6.13}, "ground_state": {"method": "r²SCAN+rVV10", "program": "dft", "energy_above_hull_meV_per_atom": 20, "magnetic_order": "none"}, "notes_on_the_results": {"notes": ["By Löwdin's projections, Sb1's valence shell holds 1.85 s and 2.39 p electrons, of which the p orbital along the axis of Vzz holds 0.91 electrons, and the two across it 0.74 each on average; Sb2's valence shell holds 1.87 s and 2.37 p electrons, of which the p orbital along the axis of Vzz holds 0.87 electrons, and the two across it 0.75 each on average; Sb3's valence shell holds 1.87 s and 2.37 p electrons, of which the p orbital along the axis of Vzz holds 0.87 electrons, and the two across it 0.75 each on average. These counts move charge from anions to cations, so they compare only between sites with like neighbours, and to about 0.03 electron. In our tests an imbalance of under 0.2 electron followed the gradient poorly. In a few test crystals an s electron was worth about −19 mm/s of shift, and a p electron +1."]}, "run_times": {"this_property": ["r²SCAN+rVV10 single point with electric field gradients (20 atoms, 90 k-points): 18 s on 16 vCPUs (AMD EPYC).", "r²SCAN+rVV10 single point (20 atoms, 90 k-points): 23 s on 16 vCPUs (AMD EPYC).", "Together these used 11 vCPU-minutes."]}}